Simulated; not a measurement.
{"film": "amorphous In–Ga–Zn oxide (In:Ga:Zn = 3:1:2)", "defect": "one added H", "method": "Plane-wave PAW DFT in VASP 6.6.1, with the potentials In_d, Ga_d_GW, Zn, O and H, at 450 eV, in a periodic amorphous cell of about 72 metal atoms, made self-consistent at the one k-point (¼, ¼, ¼). Each run begins with a rough one in PBEsol, which in a charged cell gives a BRMIX warning, as it starts from neutral atoms. Every run is a single point at a structure that r²SCAN relaxed in our DFT code, in a cell that a learned potential had quenched. A defect's structure is a minimum from a search about one site. It needn't be the lowest there, nor its charge the stable one. The cell has one defect for about 100 O, and a uniform background cancels any charge. Its O are matched to the perfect film's by the least movement, which also names any vacant site, and a distance from the defect is from the nearest of that site and its H. r²SCAN and LAK are meta-GGAs, and HSE06 is a screened hybrid. A quadrupole coupling, as NMR sees it, is C_Q = eQV_zz/h, where V_zz is the largest principal value in size of the electric field gradient at the nucleus, with the atoms at rest and no spin. η is that tensor's asymmetry, from 0 to 1, and near 1 the sign of C_Q means little. Q is 2.85783 for ²H, −25.58 for ¹⁷O, 772 for ¹¹⁵In, 107 for ⁷¹Ga and 122 for ⁶⁷Zn, in mb (Pyykkö, Mol. Phys. 116, 1328, 2018), the last good to 8%. The cores are frozen, so their polarisation is left out. The atoms described are any H, any hydroxyl's O, the nearest metal to any H on metal and, where electrons are trapped, the nearby metal or pair of metals whose spheres gain most s electrons in r²SCAN. Beside an H, those must also match the metals that hold the electrons in our DFT code. If that leaves no O or no metal, the most changed one is added, which is that within 4 Å whose 1s level the defect moves most, up or down. In, Ga and Zn count as bonded to O within 2.65, 2.35 and 2.5 Å, and to H within 2.45, 2.2 and 2.25, and H to O within 1.3.", "film's_making": "The film is modelled by 7 cubic, periodic and stoichiometric cells of 168 atoms, with no surface and no hydrogen of their own. A learned potential cooled each from a melt, at 10 K/ps from 1,900 to 700 K, at no pressure. 1 more of this film's cells was dropped for beginning to crystallise. r²SCAN relaxed the cells to zero pressure, though a cube keeps a shear stress of about 1 GPa, and aged them: it put a vacancy (neutral, and +2) or a proton at each O, or a hydride beside each metal atom, relaxed, undid that and relaxed again, and kept any form that was over 0.04 eV lower with no O–O or metal–metal bond. A wider search can still find lower ones. A sputtered or ALD film isn't made so, and its structure may differ.", "known_errors": "Against PySCF's r²SCAN with all electrons in 11 small molecules, the gradients at In, Ga and Zn were on average 10 to 12% too small with the usual potentials, and 2 to 4% with semicore ones, which free the next s and p shells. With either they were about 4% too small at O, and 3% too large at H. In four cells of amorphous InGaZnO₄, semicore potentials raised In's by 10%, Ga's by 9% and Zn's by 4%. No value here is corrected for that. In five defects' cells with the usual potentials, a cutoff of 600 eV or four k-points moved an element's in r²SCAN by under 1% on average. No larger cell was tried, and no second code has repeated a film.", "lab_check": "Against seven measured couplings of Zn, Ga and O in crystalline oxides and hydroxides, r²SCAN's median miss was 20%, which misses our bar of 15%, LAK's 20% and HSE06's 18%. r²SCAN's were 20 to 26% too small at three Ga, 43% at the one Zn, and up to 17% too large at three O. With semicore potentials, which we tried afterwards, its median miss was 18%. We found none at In or H, or in a film.", "series": "Quadrupole couplings: added H atoms in amorphous In–Ga–Zn oxide (In:Ga:Zn = 3:1:2)", "cell": {"name": "cell 3, site 78", "atoms_with_no_defect": "In36 Ga12 Zn24 O96", "side_Å": 13.04, "film's_density_g/cm³": 6.19}, "charge": "+1", "hydrogen_is": "a hydroxyl", "atoms_within_4_Å_of_the_defect_or_described_below,_by_their_numbers_in_this_cell,_xyz_in_Å": "H 168: 0.00 0.00 0.00; O 91: -0.47 0.56 0.65; O 72: -0.05 -0.73 -1.67; Zn 65: 0.59 2.32 0.42; In 10: -1.14 1.20 -2.08; In 7: -1.31 -0.55 2.25; In 35: -1.65 -1.94 -0.90; O 143: 0.44 2.37 -1.49; O 95: -2.80 -0.06 -1.45; O 164: -2.80 -1.49 0.89; Ga 40: 1.12 -0.88 -3.05; O 131: 2.14 2.11 1.59; O 110: 0.41 -0.04 3.50; O 97: -0.56 -3.53 0.02; O 102: 3.54 -0.61 0.14; Zn 66: -3.59 0.31 0.27; O 154: -0.52 -2.44 2.68; Zn 54: 1.67 -1.48 3.07; Ga 41: 1.48 1.47 3.28", "nuclei": [{"nucleus": "²H of atom 168", "is": "a hydroxyl's H", "neighbours_(and_how_many_O_each_metal_has)": "nearest O at 0.981 and 1.83 Å; its O has Zn at 2.07 Å (4 O), In at 2.12 Å (5 O)", "C_Q_MHz": {"r²SCAN": 0.244, "LAK": 0.243, "HSE06": 0.246}, "η": {"r²SCAN": 0.09, "LAK": 0.09, "HSE06": 0.09}}, {"nucleus": "¹⁷O of atom 91", "is": "a hydroxyl's O", "neighbours_(and_how_many_O_each_metal_has)": "Zn at 2.07 Å (4 O), In at 2.12 Å (5 O); H at 0.981 Å", "from_the_defect_Å": 0.98, "in_the_perfect_film": "Zn at 1.96 Å (4 O), In at 2.07 Å (5 O), In at 2.34 Å (6 O)", "moved_from_there_Å": 0.52, "in_the_perfect_film_in_r²SCAN": {"C_Q_MHz": -4.73, "η": 0.9}, "C_Q_MHz": {"r²SCAN": 6.22, "LAK": 6.08, "HSE06": 6.37}, "η": {"r²SCAN": 0.74, "LAK": 0.87, "HSE06": 0.72}}, {"nucleus": "¹¹⁵In of atom 10", "is": "the most changed metal within 4 Å", "neighbours": "O at 2.06, 2.12, 2.17, 2.20 and 2.25 Å; nearest metal Zn at 3.04 Å", "from_the_defect_Å": 2.66, "in_the_perfect_film": "O at 2.10, 2.16, 2.19, 2.22, 2.26 and 2.34 Å; nearest metal Zn at 3.01 Å", "moved_from_there_Å": 0.32, "in_the_perfect_film_in_r²SCAN": {"C_Q_MHz": -240, "η": 0.96}, "C_Q_MHz": {"r²SCAN": -299, "LAK": -297, "HSE06": -318}, "η": {"r²SCAN": 0.75, "LAK": 0.73, "HSE06": 0.72}}], "other_atoms_within_4_Å": {"columns": "the atom (and its neighbours), its distance from the defect in Å, C_Q in MHz in the perfect film in r²SCAN, the same here in r²SCAN, LAK and HSE06, and η here in r²SCAN", "rows": ["O 72 (In2Ga) 1.83 5.23 -4.29 -3.97 -4.50 0.84", "Zn 65 (4 O) 2.43 16.3 -19.6 -20.0 -20.4 0.94", "In 7 (5 O) 2.66 -154 -75 -75 -80 0.64", "In 35 (5 O) 2.70 148 153 151 162 0.38", "O 143 (In2Zn, was In3Zn) 2.83 3.04 4.57 4.25 4.81 0.42", "O 95 (In2Zn2) 3.15 -1.83 -1.47 -1.42 -1.52 0.18", "O 164 (In3Zn) 3.29 4.07 3.55 3.37 3.71 0.42", "Ga 40 (4 O) 3.37 -16.2 -12.8 -12.8 -13.4 0.28", "O 131 (GaZn3) 3.40 0.74 -0.83 -0.81 -0.90 0.76", "O 110 (InGaZn2, was InGaZn) 3.52 2.76 3.03 2.86 3.11 0.58", "O 97 (In2Zn) 3.58 2.90 3.31 2.87 3.57 0.63", "O 102 (InGaZn) 3.59 5.18 5.13 4.70 5.33 0.27", "Zn 66 (4 O) 3.62 -21.0 19.8 20.2 20.2 0.80", "O 154 (In2Zn2, was In2Zn) 3.66 3.05 -2.41 -2.24 -2.60 0.82", "Zn 54 (5 O, was 3 O) 3.79 -44.7 -38.4 -39.0 -40.3 0.74", "Ga 41 (5 O) 3.88 -17.4 -14.9 -15.0 -15.4 0.74"]}, "run_times": ["r²SCAN ground state, with core levels and field gradients, in VASP, 2 runs (168 to 169 atoms): 530 to 730 s each on 16 vCPUs (Intel Xeon).", "LAK ground state, with core levels and field gradients, in VASP (169 atoms): 500 s on 16 vCPUs (Intel Xeon).", "HSE06 ground state, with core levels and field gradients, in VASP (169 atoms): 3,197 s on 16 vCPUs (AMD EPYC)."]}